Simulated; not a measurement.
{"formula": "RuRhGa2", "space_group": "Fm-3m", "property": "optical response and colour of a metal", "method": {"name": "r²SCAN", "program": "dft", "known_error": "In our tests on 21 metals, its reflectance near 633 nm missed the measured one by 4 percentage points in the median, but by 19 to 28 in copper, TiN and AuAl₂, and in an earlier test by 38 in VN."}, "notes": ["The spectrum is that of independent particles, without local fields or spin–orbit coupling. The free electrons' damping isn't calculated, but taken as 0.1 eV. The transitions between bands are smeared by 0.1 eV, and their lifetimes, which would smooth peaks and dips, are left out.", "A reflectance is a flat surface's at normal incidence, and the colour is that of its mirror reflection in daylight. They and ε are means over polarisations. The film is free-standing and has that mean ε, and the sunlight is AM1.5G. The sphere is far smaller than the wavelength, and a value for a range is a mean over photon energy. The dip is the lowest clear local minimum from 390 to 750 nm, and its place is only rough.", "The lowest plasmon is taken as the first energy at which ε₁ rises through zero with an ε₂ under 2, or under 5 if that zero is sharp. The strongest peak of energy loss can lie far higher. Over 8 eV ε₁ often grazes zero, so the plasmon can be many eV wide, and another zero could have counted. Its energy hasn't been tested against measurement."], "structure": {"cell": {"a": 5.991}, "sites": [["Ru", "4a", 0, 0, 0], ["Rh", "4b", 0.5, 0.5, 0.5], ["Ga", "8c", 0.25, 0.25, 0.25]], "relaxed_in": "r²SCAN", "starting_structure": "a calculated one from the Open Quantum Materials Database"}, "values": {"unscreened_plasma_energy_of_free_electrons_eV": 6.23, "lowest_plasmon_eV": 19.96, "interband_onset_eV": null, "reflectance_percent": {"450 nm": 53, "550 nm": 43, "633 nm": 40, "650 nm": 40}, "permittivity_at_633_nm": {"ε1": 4.7, "ε2": 12}, "dip_in_reflectance": {"wavelength_nm": 400, "reflectance_percent": 36}, "interband_ε2": {"0.5 eV": 22, "0.75 eV": 12, "1 eV": 8.9, "1.25 eV": 8.0, "1.5 eV": 8.1, "2 eV": 12, "3 eV": 8.8, "5 eV": 5.2}, "colour_CIELAB": {"L*": 71, "a*": 0, "b*": -7, "C*": 7}, "sunlight_absorbed_by_an_opaque_piece_percent": 45, "daylight_through_a_10_nm_film_percent": 31, "absorption_of_a_small_sphere_in_water_um2_per_um3": {"400 to 700 nm": 16, "700 to 1350 nm": 10}, "mean_interband_ε2_from_800_to_2500_nm": 11}, "ground_state": {"method": "r²SCAN", "program": "dft", "energy_above_hull_meV_per_atom": 0, "magnetic_order": "none"}, "notes_on_the_results": {"notes": ["The mean ε₁ first rises through zero at 1.57 eV, but with an ε₂ of 9.5 that is too damped to count as a plasmon. The lowest zero that is sharp, or has little loss, is the plasmon at 19.96 eV.", "Up to 8 eV, the mean ε₂ of the transitions between bands has local peaks of 18 at 2.6 eV, 14 at 3.7 eV and 12 at 6.6 eV. It is already over 1 at 0.3 eV, the lowest energy that is looked at, so no onset is given. A clear window, in which it stays under 1 just above the plasmon, is looked for only where the plasmon lies under 5 eV.", "Between 0.5 and 5 eV, a small sphere of it in water absorbs with its most prominent peak at 4.84 eV, where its cross-section for each volume is 61 μm² per μm³ and ε is 0.35 + 5.9i. The sphere's plasmon needs ε₁ near −3.5 and a small ε₂."]}, "run_times": {"this_property": ["r²SCAN single point with independent-particle optics (4 atoms, 10×10×10 k-mesh, 28 empty bands): 1.8 min on 4 vCPUs (AMD EPYC)."]}}